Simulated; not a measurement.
{"formula": "Ba2YCo2F11", "space_group": "P3_2", "property": "Bader charges", "method": {"name": "r²SCAN+U (U = 2.3 eV on Co), with Bader's analysis of the density", "program": "our DFT code", "known_error": "In our tests on over 100 crystals, our DFT code's and VASP's mean charges of an element differed by 0.01 e in the median, and by about 0.3 e at most, in perchlorates, where our DFT code's match a calculation with all the electrons."}, "notes": ["A Bader charge is not an oxidation state: in a salt it's usually smaller, and in an alloy it also counts how the atoms share the space.", "Our own script averages the atoms' charges, and gives any maximum of the density on a bond between two like atoms of a non-metal or metalloid to those atoms.", "The remaining notes are on the crystal's structure and ground state.", "In our tests on five chlorides and bromides, the gap in r²SCAN with a U was up to 1.5 eV too narrow. We have tested no fluoride, whose gap may be several eV too narrow.", "r²SCAN+U can choose the wrong magnetic order, or give one to a crystal that really has none."], "caution": "The crystal's structure or ground state is in some doubt; see the notes after the results.", "values": {"mean_charges_e": {"Ba": 1.75, "Y": 2.38, "Co": 1.53, "F": -0.81}, "mean_basin_volumes_Å3": {"Ba": 23.5, "Y": 12.2, "Co": 9.7, "F": 14.0}}, "structure": {"cell": {"a": 7.786, "c": 13.29}, "sites": [["Ba", "3a", 0.0107, 0.1373, 0], ["Ba", "3a", 0.2164, 0.508, 0.5365], ["Y", "3a", 0.5596, 0.2173, 0.099], ["Co", "3a", 0.042, 0.7099, 0.0933], ["Co", "3a", 0.4193, 0.0537, 0.5888], ["F", "3a", -0.0193, 0.2482, 0.6982], ["F", "3a", -0.0005, 0.6442, 0.7288], ["F", "3a", 0.1022, 0.658, 0.2369], ["F", "3a", 0.157, 0.3091, 0.2058], ["F", "3a", 0.1436, 0.0655, 0.8202], ["F", "3a", 0.2555, 0.6596, 0.0529], ["F", "3a", 0.2898, 0.2154, 0.6239], ["F", "3a", 0.4027, 0.011, 0.2153], ["F", "3a", 0.5595, 0.496, 0.0704], ["F", "3a", 0.5049, 0.1132, 0.4369], ["F", "3a", 0.6213, 0.2935, 0.925]], "relaxed_in": "r²SCAN+U (U = 2.3 eV on Co)", "starting_structure": "a calculated one from the Materials Project"}, "ground_state": {"method": "r²SCAN+U", "program": "our DFT code", "energy_above_hull_meV_per_atom": 69, "magnetic_order": "ferrimagnetic"}, "notes_on_the_results": {"notes": ["The remaining notes are on the crystal's structure and ground state.", "The crystal's relaxation moved far from the starting structure.", "Its opposed Co moments are equal, as in an antiferromagnet, and it counts as ferrimagnetic only because no symmetry relates their sites."]}, "run_times": {"this_property": ["Our DFT code, r²SCAN+U single point with Bader charges (48 atoms, 72 k-points, spin-polarised): 4.0 min on 16 vCPUs (Intel Xeon)."]}}